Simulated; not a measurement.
{"formula": "BaFeSi4O10", "space_group": "P4/ncc", "property": "vacancy", "of": {"defect": "O vacancy", "site": ["O", "8f", 0.529, 0.471, 0.25], "charge": 0}, "method": {"name": "r²SCAN+U (U = 2.5 eV on Fe) supercell, relaxed in a fixed cell", "program": "dft", "known_error": ""}, "notes": ["It is in a ferromagnetic supercell of 128 atoms that repeats every 10.7 Å.", "With a U, the energy of elemental O has a shift that is fitted to measured formation enthalpies.", "In the compound the chemical potential of O is at most its element's, and wherever it is lower, the vacancy costs less by as much.", "Only the neutral defect was calculated, though in a crystal with a gap a charged one may cost less.", "An element's sites are numbered in the order in which the structure lists them.", "The remaining notes are on the crystal's structure and ground state.", "In our tests on oxides, the gap in r²SCAN with a U missed measured ones by 0.5 eV on average, and was about as often too wide as too narrow.", "r²SCAN+U can choose the wrong magnetic order, or give one to a crystal that really has none."], "caution": "Some of these results are doubtful; see the notes after them.", "structure": {"origin_choice": 2, "cell": {"a": 7.553, "c": 16.181}, "sites": [["Ba", "4b", 0.75, 0.25, 0], ["Fe", "4c", 0.25, 0.25, 0.0926], ["Si", "16g", 0.0174, 0.0666, 0.3456], ["O", "8f", 0.529, 0.471, 0.25], ["O", "16g", 0.0035, 0.2204, 0.863], ["O", "16g", 0.0236, 0.1134, 0.0902]], "relaxed_in": "r²SCAN+U (U = 2.5 eV on Fe)", "starting_structure": "a measured one from the Crystallography Open Database"}, "values": {"formation_energy_with_its_atom_put_in_its_element_eV": 5.58, "element_as": "O₂'s fitted energy", "change_of_net_moment_muB": 0.0}, "ground_state": {"method": "r²SCAN+U", "program": "dft", "energy_above_hull_meV_per_atom": 0, "magnetic_order": "ferromagnetic", "kind_of_order_is_decided_in_this_method": false}, "notes_on_the_results": {"notes": ["Of the sites that DFT relaxed, the cheapest is O1.", "Relaxing moves the nearest atoms: 2 Si by 0.40 Å inwards. The distances that shorten by 0.4 Å or more, to under 3.6 Å, are 1 Si–Si from 3.22 to 2.42 Å and 6 O–Si from 4.08 to 3.40 Å.", "The crystal's gap in r²SCAN+U is 3.62 eV, and the vacancy leaves no level deep in it, and no free electrons or holes. Its filled levels lie in the valence band or near it, so any electrons that it frees lie that low, which doesn't rule out a deep donor.", "Taken as a simple anion's, the vacancy frees two electrons. A U can hold them on single atoms, so relaxations were started with them on chosen atoms, and with none chosen. In the lowest, no single atom with a U takes up much of them. Every start ended in that state. Other placements may be lower.", "A learned potential (PET-OMat) gave DFT its first guesses, and found no other low minimum by pushing the atoms around this vacancy. Also relaxed: O3, 0.09 eV higher (its largest move is O's 0.37 Å, its shortest new contact is Fe–Si at 2.86 Å and its highest filled level lies about 0.4 eV above the valence band); O2, 0.26 eV higher (its largest move is O's 0.51 Å and its shortest new contact is Si–Si at 2.46 Å).", "The remaining notes are on the crystal's structure and ground state.", "The magnetic order is undecided, since the lowest states are too close to rank with confidence.", "The gap depends on the order: in r²SCAN+U and on the same k-points, another state, with opposed spins and no net moment, has a gap that is 0.17 eV wider."]}, "run_times": {"this_property": ["The learned potential PET-OMat, relaxations of a supercell with a vacancy (127 atoms, 3 defect positions): 7.0 min on 16 vCPUs (Intel Xeon).", "r²SCAN+U relaxation in a fixed cell, 7 runs (4 k-points, spin-polarised): from 1.8 min (128 atoms, 6 steps) to 3.6 min (127 atoms, 6 steps) on 16 vCPUs (AMD EPYC), summing to 17 min.", "r²SCAN+U single point, 5 runs (spin-polarised): from 16 s (64 atoms, 8 k-points) to 84 s (127 atoms, 8 k-points) on 16 vCPUs (AMD EPYC), summing to 4.7 min.", "Together these used 7.7 vCPU-hours.", "Its runs, timed or not, include those on the perfect crystal, but not any shared ones behind its element's energy."]}}